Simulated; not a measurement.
{"formula": "K2CuTaSe4", "space_group": "Fddd", "property": "electric field gradients and quadrupole couplings", "method": {"name": "r²SCAN+rVV10", "program": "dft", "known_error": "In our tests on 74 crystals, 83 quadrupole couplings of various elements lay typically 10% from the measured ones, and within 25% four times in five, though small ones can be far off."}, "notes": ["The gradients are for atoms at rest. Vzz is the tensor's principal value of largest size. A coupling is the size of eQVzz/h, for the isotope's tabulated quadrupole moment Q (Stone, IAEA, INDC(NDS)-0833, 2021).", "Spin–orbit coupling is left out, which can move the gradients at and beside Ta. In our tests it moved some heavy elements' by next to nothing, and Bi's in Bi₂Se₃ by over half.", "The remaining notes are on the crystal's structure and ground state.", "r²SCAN+rVV10 puts Cu's and Ag's filled d levels too high, so such a compound's gap is typically 0.6 to 1.1 eV too narrow, and can close."], "caution": "Some of these results are doubtful; see the notes after them.", "values": {"sites": {"K": {"Vzz_1e21_V_per_m2": 0.49, "asymmetry": 0.61, "isotope": "39K", "quadrupole_coupling_size_MHz": 0.718, "highest_NQR_line_MHz": 0.381}, "Cu": {"Vzz_1e21_V_per_m2": -1.33, "asymmetry": 0.51, "Vzz_axis": "along a", "isotope": "63Cu", "quadrupole_coupling_size_MHz": 7.1, "highest_NQR_line_MHz": 3.7}, "Ta": {"Vzz_1e21_V_per_m2": -9.2, "asymmetry": 0.86, "isotope": "181Ta", "quadrupole_coupling_size_MHz": 706, "highest_NQR_line_MHz": 139}, "Se": {"Vzz_1e21_V_per_m2": 9.68, "asymmetry": 0.2}}}, "structure": {"origin_choice": 2, "cell": {"a": 5.704, "b": 13.408, "c": 23.821}, "sites": [["K", "16g", 0.125, 0.125, 0.445], ["Cu", "8a", 0.125, 0.125, 0.125], ["Ta", "8b", 0.125, 0.125, 0.625], ["Se", "32h", 0.1192, 0.271, 0.9328]], "relaxed_in": "r²SCAN+rVV10", "starting_structure": "a measured one from the Crystallography Open Database"}, "ground_state": {"method": "r²SCAN+rVV10", "program": "dft", "energy_above_hull_meV_per_atom": 0, "magnetic_order": "none"}, "notes_on_the_results": {"notes": ["By Löwdin's projections, Cu's d orbitals hold 9.75 electrons, and dxy + dx²−y² − (dxz + dyz)/2 − dz² is +0.03, with z along the axis of Vzz. These counts move charge from anions to cations, so they compare only between sites with like neighbours, and to about 0.03 electron. A positive imbalance makes Vzz more positive, but uneven p orbitals, which aren't counted, often outweigh it.", "Where the asymmetry is near 1, Vzz's sign and axis say little."]}, "run_times": {"this_property": ["r²SCAN+rVV10 single point with electric field gradients (16 atoms, 120 k-points): 20 s on 16 vCPUs (AMD EPYC).", "r²SCAN+rVV10 single point (16 atoms, 120 k-points): 26 s on 16 vCPUs (AMD EPYC).", "Together these used 12 vCPU-minutes."]}}